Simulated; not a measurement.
{"formula": "PdRuBr6", "space_group": "C2/m", "property": "Mössbauer parameters", "of": {"nucleus": "99Ru"}, "method": {"name": "r²SCAN+rVV10", "program": "dft", "known_error": "In our tests its isomer shifts missed 11 measured ones by 0.06 mm/s on average, of a range of 1.9."}, "notes": ["The parameters are for atoms at rest. Velocities are for the γ ray of 89.4 keV. The coupling is eQVzz, for the excited level's tabulated quadrupole moment Q of +231 mb (Stone, IAEA, INDC(NDS)-0833, 2021).", "The hyperfine field rests on the calculated magnetic order, leaves out its orbital and dipolar parts, which can be as large, and isn't given as a value. In our tests on two oxides, with parallel spins, it was 0.9 and 2.9 times the measured one.", "The isomer shift is against Ru metal, from the density at the nucleus by a straight line that is fitted to the measured shifts of 11 sites. Four of those are complex ions, which we calculated in salts of our own choice. We haven't compared this nucleus's calculated couplings with measured ones.", "The gradients are those of the magnetic state, whose order, uneven filling of the orbitals or slight distortion can give a site a gradient or an asymmetry that the structure's symmetry forbids.", "The gradient at Ru depends on how its open d shell is filled, which spin–orbit coupling, left out here, can change. In our tests on four salts of Fe with nearly degenerate d orbitals, the splittings were mostly 1.6 to 3 times too large.", "The remaining notes are on the crystal's structure and ground state.", "Without a U, the gap in r²SCAN+rVV10 of a compound with moments on an open d shell can be several times too narrow.", "r²SCAN+rVV10 can choose the wrong magnetic order, or give one to a crystal that really has none."], "caution": "The crystal's structure or ground state is in some doubt; see the notes after the results.", "structure": {"cell": {"a": 6.646, "b": 10.744, "c": 6.682, "beta": 114.15}, "sites": [["Pd", "2a", 0, 0, 0], ["Ru", "2d", 0, 0.5, 0.5], ["Br", "4i", 0.2851, 0, 0.7179], ["Br", "8j", 0.2408, 0.1588, 0.2447]], "relaxed_in": "r²SCAN+rVV10", "starting_structure": "a calculated one from the Alexandria database"}, "values": {"sites": {"Ru": {"isomer_shift_mm_per_s": -0.5, "quadrupole_coupling_mm_per_s": 0.58, "Vzz_1e21_V_per_m2": 7.43, "asymmetry": 0.3, "Vzz_axis": "towards a neighbouring Br", "contact_hyperfine_field_T": null}}}, "ground_state": {"method": "r²SCAN+rVV10", "program": "dft", "energy_above_hull_meV_per_atom": 16, "magnetic_order": "antiferromagnetic"}, "notes_on_the_results": {"notes": ["At Ru the calculation gives a contact hyperfine field of size 27.7 T.", "By Löwdin's projections, Ru's d orbitals hold 6.79 electrons, and dxy + dx²−y² − (dxz + dyz)/2 − dz² is +0.44, with z along the axis of Vzz. These counts move charge from anions to cations, so they compare only between sites with like neighbours, and to about 0.03 electron. A positive imbalance makes Vzz more positive, but uneven p orbitals, which aren't counted, often outweigh it.", "The remaining notes are on the crystal's structure and ground state.", "The ground state leaves out spin–orbit coupling, which is strong on Ru, and can change or remove the moments, and with them the order and any gap."]}, "run_times": {"this_property": ["r²SCAN+rVV10 single point with electric field gradients (16 atoms, 90 k-points, spin-polarised): 49 s on 16 vCPUs (Intel Xeon).", "r²SCAN+rVV10 single point (16 atoms, 90 k-points, spin-polarised): 50 s on 16 vCPUs (Intel Xeon).", "Together these used 26 vCPU-minutes."]}}